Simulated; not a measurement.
{"formula": "V(SO4)2", "space_group": "P1", "property": "Bader charges", "method": {"name": "r²SCAN+U (U = 1 eV on V), with Bader's analysis of the density", "program": "our DFT code", "known_error": "In our tests on over 100 crystals, our DFT code's and VASP's mean charges of an element differed by 0.01 e in the median, and by about 0.3 e at most, in perchlorates, where our DFT code's match a calculation with all the electrons."}, "notes": ["Sites are numbered by element in the order of the structure's list, and are given only where an element's atoms differ by 0.05 e or more.", "A Bader charge is not an oxidation state: in a salt it's usually smaller, and in an alloy it also counts how the atoms share the space.", "Our own script averages the atoms' charges, and gives any maximum of the density on a bond between two like atoms of a non-metal or metalloid to those atoms.", "The remaining notes are on the crystal's structure and ground state.", "r²SCAN+U can choose the wrong magnetic order, or give one to a crystal that really has none.", "A U can give moments to a compound with one d electron that really has none, as it does the metal SrVO₃, and VO₂, whose ions really pair.", "With a U, an order of the d orbitals can distort a crystal far more than it really does."], "caution": "The crystal's structure or ground state is in some doubt; see the notes after the results.", "values": {"mean_charges_e": {"V": 2.32, "S": 4.08, "O": -1.31}, "charges_of_unlike_sites_e": {"O1": -1.29, "O2": -1.35, "O3": -1.27, "O4": -1.29, "O5": -1.3, "O6": -1.27, "O7": -1.33, "O8": -1.38, "O9": -1.34, "O10": -1.26, "O11": -1.34, "O12": -1.31, "O13": -1.3, "O14": -1.32, "O15": -1.23, "O16": -1.31, "O17": -1.36, "O18": -1.35, "O19": -1.29, "O20": -1.3, "O21": -1.32, "O22": -1.31, "O23": -1.3, "O24": -1.33}, "mean_basin_volumes_Å3": {"V": 7.0, "S": 3.6, "O": 15.4}}, "structure": {"cell": {"a": 8.161, "b": 8.216, "c": 8.699, "alpha": 117.21, "beta": 90.6, "gamma": 119.67}, "sites": [["V", "1a", 0, 0, 0], ["V", "1a", 0.1926, 0.4248, 0.6232], ["V", "1a", 0.4939, 0.9918, 0.4883], ["S", "1a", 0.1074, 0.4914, 0.3037], ["S", "1a", 0.3066, 0.2103, 0.8011], ["S", "1a", 0.3687, 0.1959, 0.3062], ["S", "1a", 0.5879, 0.9146, 0.8116], ["S", "1a", 0.8207, 0.9457, 0.3181], ["S", "1a", 0.8854, 0.5031, 0.818], ["O", "1a", 0.0828, 0.5624, 0.7806], ["O", "1a", 0.1383, 0.3233, 0.1671], ["O", "1a", 0.1564, 0.055, 0.8521], ["O", "1a", 0.1916, 0.0081, 0.1381], ["O", "1a", 0.1973, 0.2925, 0.7522], ["O", "1a", 0.2001, 0.5433, 0.4879], ["O", "1a", 0.2446, 0.7014, 0.3137], ["O", "1a", 0.2897, 0.2608, 0.4588], ["O", "1a", 0.322, 0.0609, 0.6314], ["O", "1a", 0.4491, 0.0789, 0.3386], ["O", "1a", 0.474, 0.6772, 0.7536], ["O", "1a", 0.4859, 0.3873, 0.9435], ["O", "1a", 0.5126, 0.37, 0.2885], ["O", "1a", 0.5255, 0.0385, 0.9382], ["O", "1a", 0.5589, 0.9151, 0.6351], ["O", "1a", 0.6109, 0.8628, 0.3151], ["O", "1a", 0.722, 0.3041, 0.6504], ["O", "1a", 0.8004, 0.0025, 0.8658], ["O", "1a", 0.8334, 0.9501, 0.1457], ["O", "1a", 0.8674, 0.6859, 0.8388], ["O", "1a", 0.8847, 0.484, 0.9718], ["O", "1a", 0.8868, 0.8229, 0.3344], ["O", "1a", 0.9074, 0.4221, 0.2791], ["O", "1a", 0.9323, 0.184, 0.469]], "relaxed_in": "r²SCAN+U (U = 1 eV on V)", "starting_structure": "a calculated one from the Materials Project"}, "ground_state": {"method": "r²SCAN+U", "program": "our DFT code", "energy_above_hull_meV_per_atom": 18, "magnetic_order": "ferromagnetic", "kind_of_order_is_decided_in_this_method": false}, "notes_on_the_results": {"notes": ["The basins leave out 4% of the cell, where the density is under 0.001 electrons per bohr³.", "The remaining notes are on the crystal's structure and ground state.", "The crystal's relaxation began in space group R3 with 33 atoms in the primitive cell, and didn't keep that symmetry.", "The crystal lies 18 meV per atom above another structure of this formula, one from the Materials Project in space group Pbca.", "The magnetic order is undecided, since the lowest states are too close to rank with confidence.", "The gap depends on the order: in r²SCAN+U and on the same k-points, another state, with opposed spins and no net moment, has a gap that is 0.11 eV wider."]}, "run_times": {"this_property": ["Our DFT code, r²SCAN+U single point with Bader charges (33 atoms, 120 k-points, spin-polarised): 3.3 min on 16 vCPUs (AMD EPYC)."]}}